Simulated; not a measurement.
{"formula": "C13H22SSi2", "space_group": "P-1", "property": "electric field gradients and quadrupole couplings", "method": {"name": "r²SCAN+rVV10", "program": "dft", "known_error": "In our tests on 74 crystals, 83 quadrupole couplings of various elements lay typically 10% from the measured ones, and within 25% four times in five, though small ones can be far off."}, "notes": ["The gradients are for atoms at rest. Vzz is the tensor's principal value of largest size. A coupling is the size of eQVzz/h, for the isotope's tabulated quadrupole moment Q (Stone, IAEA, INDC(NDS)-0833, 2021). A site's number counts its element's sites in the structure's order.", "Our tests had no ²H. Where water or a CH₃, NH₃ or NH₄ group turns, a measured coupling is an average, and can be far smaller.", "The remaining notes are on the crystal's structure and ground state.", "In a crystal of molecules, the gap in r²SCAN+rVV10 was typically 35 to 45% narrower than by G₀W₀ in our tests."], "caution": "Some of these results are doubtful; see the notes after them.", "values": {"sites": {"Si1": {"Vzz_1e21_V_per_m2": 3.62, "asymmetry": 0.26}, "Si2": {"Vzz_1e21_V_per_m2": 3.17, "asymmetry": 0.14}, "C1": {"Vzz_1e21_V_per_m2": -1.02, "asymmetry": 0.18}, "C2": {"Vzz_1e21_V_per_m2": -0.88, "asymmetry": 0.38}, "C3": {"Vzz_1e21_V_per_m2": -3.61, "asymmetry": 0.07}, "C4": {"Vzz_1e21_V_per_m2": -2.61, "asymmetry": 0.08}, "C5": {"Vzz_1e21_V_per_m2": 0.89, "asymmetry": 0.98}, "C6": {"Vzz_1e21_V_per_m2": -0.83, "asymmetry": 0.24}, "C7": {"Vzz_1e21_V_per_m2": -1.91, "asymmetry": 0.21}, "C8": {"Vzz_1e21_V_per_m2": -2.91, "asymmetry": 0.04}, "C9": {"Vzz_1e21_V_per_m2": -1.0, "asymmetry": 0.21}, "C10": {"Vzz_1e21_V_per_m2": -3.49, "asymmetry": 0.03}, "C11": {"Vzz_1e21_V_per_m2": -0.95, "asymmetry": 0.36}, "C12": {"Vzz_1e21_V_per_m2": 2.9, "asymmetry": 0.16}, "C13": {"Vzz_1e21_V_per_m2": -1.05, "asymmetry": 0.18}, "H1": {"Vzz_1e21_V_per_m2": 2.85, "asymmetry": 0.04, "isotope": "2H", "quadrupole_coupling_size_MHz": 0.197, "highest_NQR_line_MHz": 0.15}, "H2": {"Vzz_1e21_V_per_m2": 2.89, "asymmetry": 0.03, "isotope": "2H", "quadrupole_coupling_size_MHz": 0.199, "highest_NQR_line_MHz": 0.151}, "H3": {"Vzz_1e21_V_per_m2": 2.89, "asymmetry": 0.03, "isotope": "2H", "quadrupole_coupling_size_MHz": 0.2, "highest_NQR_line_MHz": 0.151}, "H4": {"Vzz_1e21_V_per_m2": 2.84, "asymmetry": 0.03, "isotope": "2H", "quadrupole_coupling_size_MHz": 0.197, "highest_NQR_line_MHz": 0.149}, "H5": {"Vzz_1e21_V_per_m2": 2.81, "asymmetry": 0.03, "isotope": "2H", "quadrupole_coupling_size_MHz": 0.194, "highest_NQR_line_MHz": 0.147}, "H6": {"Vzz_1e21_V_per_m2": 2.87, "asymmetry": 0.03, "isotope": "2H", "quadrupole_coupling_size_MHz": 0.199, "highest_NQR_line_MHz": 0.15}, "H7": {"Vzz_1e21_V_per_m2": 2.81, "asymmetry": 0.03, "isotope": "2H", "quadrupole_coupling_size_MHz": 0.194, "highest_NQR_line_MHz": 0.147}, "H8": {"Vzz_1e21_V_per_m2": 2.85, "asymmetry": 0.03, "isotope": "2H", "quadrupole_coupling_size_MHz": 0.197, "highest_NQR_line_MHz": 0.149}, "H9": {"Vzz_1e21_V_per_m2": 2.89, "asymmetry": 0.09, "isotope": "2H", "quadrupole_coupling_size_MHz": 0.199, "highest_NQR_line_MHz": 0.154}, "H10": {"Vzz_1e21_V_per_m2": 2.84, "asymmetry": 0.03, "isotope": "2H", "quadrupole_coupling_size_MHz": 0.196, "highest_NQR_line_MHz": 0.149}, "H11": {"Vzz_1e21_V_per_m2": 2.87, "asymmetry": 0.02, "isotope": "2H", "quadrupole_coupling_size_MHz": 0.199, "highest_NQR_line_MHz": 0.15}, "H12": {"Vzz_1e21_V_per_m2": 2.85, "asymmetry": 0.02, "isotope": "2H", "quadrupole_coupling_size_MHz": 0.197, "highest_NQR_line_MHz": 0.149}, "H13": {"Vzz_1e21_V_per_m2": 2.87, "asymmetry": 0.02, "isotope": "2H", "quadrupole_coupling_size_MHz": 0.198, "highest_NQR_line_MHz": 0.15}, "H14": {"Vzz_1e21_V_per_m2": 2.85, "asymmetry": 0.02, "isotope": "2H", "quadrupole_coupling_size_MHz": 0.197, "highest_NQR_line_MHz": 0.149}, "H15": {"Vzz_1e21_V_per_m2": 2.81, "asymmetry": 0.05, "isotope": "2H", "quadrupole_coupling_size_MHz": 0.194, "highest_NQR_line_MHz": 0.148}, "H16": {"Vzz_1e21_V_per_m2": 2.84, "asymmetry": 0.02, "isotope": "2H", "quadrupole_coupling_size_MHz": 0.196, "highest_NQR_line_MHz": 0.148}, "H17": {"Vzz_1e21_V_per_m2": 2.83, "asymmetry": 0.03, "isotope": "2H", "quadrupole_coupling_size_MHz": 0.196, "highest_NQR_line_MHz": 0.148}, "H18": {"Vzz_1e21_V_per_m2": 2.77, "asymmetry": 0.04, "isotope": "2H", "quadrupole_coupling_size_MHz": 0.191, "highest_NQR_line_MHz": 0.145}, "H19": {"Vzz_1e21_V_per_m2": 2.85, "asymmetry": 0.03, "isotope": "2H", "quadrupole_coupling_size_MHz": 0.197, "highest_NQR_line_MHz": 0.149}, "H20": {"Vzz_1e21_V_per_m2": 2.86, "asymmetry": 0.03, "isotope": "2H", "quadrupole_coupling_size_MHz": 0.198, "highest_NQR_line_MHz": 0.15}, "H21": {"Vzz_1e21_V_per_m2": 2.88, "asymmetry": 0.03, "isotope": "2H", "quadrupole_coupling_size_MHz": 0.199, "highest_NQR_line_MHz": 0.151}, "H22": {"Vzz_1e21_V_per_m2": 2.89, "asymmetry": 0.03, "isotope": "2H", "quadrupole_coupling_size_MHz": 0.2, "highest_NQR_line_MHz": 0.151}, "S": {"Vzz_1e21_V_per_m2": -22.7, "asymmetry": 0.79, "Vzz_axis": "at 89° to its shortest bond (to C)", "isotope": "33S", "quadrupole_coupling_size_MHz": 38.0, "highest_NQR_line_MHz": 20.9}}}, "structure": {"cell": {"a": 7.26, "b": 9.185, "c": 11.915, "alpha": 91.41, "beta": 96.92, "gamma": 100.42}, "sites": [["Si", "2i", 0.0922, 0.121, 0.3371], ["Si", "2i", 0.3137, 0.7085, 0.0412], ["C", "2i", 0.1387, 0.8346, 0.0448], ["C", "2i", 0.1572, 0.9783, 0.6992], ["C", "2i", 0.1166, 0.2487, 0.4617], ["C", "2i", 0.1509, 0.3332, 0.5452], ["C", "2i", 0.1424, 0.3915, 0.7434], ["C", "2i", 0.1666, 0.2335, 0.2174], ["C", "2i", 0.1942, 0.4324, 0.6402], ["C", "2i", 0.1872, 0.4851, 0.8407], ["C", "2i", 0.2535, 0.9873, 0.376], ["C", "2i", 0.2291, 0.5681, 0.9254], ["C", "2i", 0.3493, 0.6214, 0.1797], ["C", "2i", 0.3299, 0.6216, 0.4764], ["C", "2i", 0.4552, 0.1879, 0.9922], ["H", "2i", 0.002, 0.2279, 0.9478], ["H", "2i", 0.1818, 0.9144, 0.1169], ["H", "2i", 0.1293, 0.8975, 0.9684], ["H", "2i", 0.1666, 0.049, 0.7757], ["H", "2i", 0.0699, 0.3094, 0.1944], ["H", "2i", 0.2164, 0.5694, 0.2078], ["H", "2i", 0.191, 0.6295, 0.4338], ["H", "2i", 0.2071, 0.049, 0.6327], ["H", "2i", 0.065, 0.2798, 0.7492], ["H", "2i", 0.2511, 0.8989, 0.7172], ["H", "2i", 0.1667, 0.1622, 0.1428], ["H", "2i", 0.2141, 0.927, 0.45], ["H", "2i", 0.2469, 0.9052, 0.3068], ["H", "2i", 0.4226, 0.7063, 0.2439], ["H", "2i", 0.4297, 0.723, 0.4666], ["H", "2i", 0.3086, 0.2984, 0.2389], ["H", "2i", 0.3531, 0.262, 0.9914], ["H", "2i", 0.3796, 0.5279, 0.4405], ["H", "2i", 0.4376, 0.5375, 0.1752], ["H", "2i", 0.4003, 0.0446, 0.3949], ["H", "2i", 0.3993, 0.0966, 0.9298], ["H", "2i", 0.4689, 0.1416, 0.0757], ["S", "2i", 0.3257, 0.6103, 0.6269]], "relaxed_in": "r²SCAN+rVV10", "starting_structure": "a measured one from the Crystallography Open Database"}, "ground_state": {"method": "r²SCAN+rVV10", "program": "dft", "energy_above_hull_meV_per_atom": 195, "magnetic_order": "none"}, "notes_on_the_results": {"notes": ["By Löwdin's projections, S's p orbital along the axis of Vzz holds 1.79 electrons, and the two across it 1.14 each on average. These counts move charge from anions to cations, so they compare only between sites with like neighbours, and to about 0.03 electron. In our tests such counts followed large changes of a gradient, but not always those of about 10%.", "Where the asymmetry is near 1, Vzz's sign and axis say little.", "The remaining notes are on the crystal's structure and ground state.", "The crystal's relaxation moved far from the starting structure.", "Its volume ends 8% smaller than in the measured structure from which it began. The calculation leaves out thermal and zero-point expansion."]}, "run_times": {"this_property": ["r²SCAN+rVV10 single point with electric field gradients (76 atoms, 60 k-points): 33 s on 16 vCPUs (AMD EPYC).", "r²SCAN+rVV10 single point (76 atoms, 60 k-points): 50 s on 16 vCPUs (AMD EPYC).", "Together these used 22 vCPU-minutes."]}}